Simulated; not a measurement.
{"formula": "RbK2BiSe3", "space_group": "P2_13", "property": "Bader charges", "method": {"name": "r²SCAN+rVV10, with Bader's analysis of the density", "program": "our DFT code", "known_error": "In our tests on over 100 crystals, our DFT code's and VASP's mean charges of an element differed by 0.01 e in the median, and by about 0.3 e at most, in perchlorates, where our DFT code's match a calculation with all the electrons."}, "notes": ["A Bader charge is not an oxidation state: in a salt it's usually smaller, and in an alloy it also counts how the atoms share the space.", "Our own script averages the atoms' charges, and gives any maximum of the density on a bond between two like atoms of a non-metal or metalloid to those atoms.", "The values leave out spin–orbit coupling.", "The remaining notes are on the crystal's structure and ground state.", "Without spin–orbit coupling, the gap in r²SCAN+rVV10 of a compound of Pb, Bi or Po can be far wider than the real one, as it is in PbTe and Bi₂Te₃.", "With spin–orbit coupling a gap in r²SCAN+rVV10 is usually too narrow, so it needn't be nearer the real one than the gap without."], "caution": "The crystal's structure or ground state is in some doubt; see the notes after the results.", "structure": {"cell": {"a": 9.823}, "sites": [["Rb", "4a", 0.0712, 0.0712, 0.0712], ["K", "4a", 0.3144, 0.3144, 0.3144], ["K", "4a", 0.8207, 0.8207, 0.8207], ["Bi", "4a", 0.5348, 0.5348, 0.5348], ["Se", "12b", 0.0021, 0.2253, 0.3935]], "relaxed_in": "r²SCAN+rVV10", "starting_structure": "a calculated one from the Materials Project"}, "values": {"mean_charges_e": {"Rb": 0.8, "K": 0.79, "Bi": 0.86, "Se": -1.08}, "mean_basin_volumes_Å3": {"Rb": 29.1, "K": 21.8, "Bi": 33.6, "Se": 43.6}}, "ground_state": {"method": "r²SCAN+rVV10", "program": "our DFT code", "energy_above_hull_meV_per_atom": 0, "magnetic_order": "none"}, "notes_on_the_results": {"notes": ["The remaining notes are on the crystal's structure and ground state.", "The ground state's band edges weren't searched for again with spin–orbit coupling, so its gap with that may be too wide."]}, "run_times": {"this_property": ["Our DFT code, r²SCAN+rVV10 single point with Bader charges (28 atoms, 54 k-points): 27 s on 16 vCPUs (AMD EPYC)."]}}